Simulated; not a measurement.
{"material": "Hf(0001) on NbB(010) (CrB structure)", "family": "metal films on borides", "design": {"metal": "Hf(0001)", "substrate": "NbB(010)"}, "interface": "Hf(0001) on NbB(010) (CrB structure)", "metal_structure": "hcp", "model": "A clean film on a clean face, at 0 K. It is strained to a common cell with at least six of its atoms to a layer, and never to a smaller one or a multiple of that, even where the two lattices match, so it usually meets the face at many different sites. The work of adhesion is the work to part them, or twice the metal's surface energy if that is less. The contact angle follows from it by the Young–Dupré equation.", "method": "r²SCAN+rVV10 with PAW at 450 eV, in the DFT code. The learned potential PET-MAD searched for the face's reconstruction and the film's placing, and DFT relaxed the lowest that it found, with the ceramic's lower half held and the film's outer layers rigid. There is no dipole correction. Each material's crystal and surface energy, and an insulator's band edges, were calculated once beforehand, and aren't among this design's timed runs.", "check_against_measurements": {"summary": "The work of adhesion was compared with published wetting, mostly read at second hand (Samsonov 1973, Passerone 2006 and 2007, and others). Nearly all is of liquid drops, whose works were divided by 0.78, the median ratio of the liquids' measured tensions to the calculated surface energies. On 18 pairs, changes were 1.21 J/m² off, against 1.36 for predicting none. All 18 were calculated to wet fully, though 13 were measured at over 90°, perhaps on oxidised faces. Each value is then twice the metal's surface energy, whatever the substrate. With one disputed pair, Cu on TiB₂, the method is no better than predicting no change. The height is unchecked. Those pairs are all on TiB₂, ZrB₂ and HfB₂, so the other borides are unchecked, as are films of Sb, Bi and compounds.", "properties": {"work of adhesion": {"bar": "missed, with an error in a change of 1.21 J/m² where at most 0.45 was allowed, and 55% of signs right where 80% were needed", "least_change_taken_as_resolved": "1.3 J/m²"}}}, "caution": "Some of these results are doubtful; see the notes after them.", "work_of_adhesion_J_per_m2": 4.32, "work_to_part_J_per_m2": 4.32, "work_to_part_before_sides_relax_J_per_m2": 5.59, "work_to_part_by_PET_MAD_J_per_m2": 3.83, "given_back_as_sides_relax_J_per_m2": {"film": 1.21, "ceramic": 0.06}, "contact_angle_degrees": 7, "metal_surface_energy_J_per_m2": 2.17, "ceramic_surface_energy_mean_of_both_faces_J_per_m2": 3.72, "first_layer_above_highest_ceramic_atom_angstrom": 2.15, "first_layer_to_nearest_ceramic_atom": {"Hf–Nb": {"least_angstrom": 2.79, "mean_angstrom": 2.88, "film_atoms": 12, "film_atoms_near_the_least": 12, "near_means_within_angstrom": 0.35}, "Hf–B": {"least_angstrom": 2.75, "mean_angstrom": 3.13, "film_atoms": 12, "film_atoms_near_the_least": 9, "near_means_within_angstrom": 0.35}}, "in_the_top_angstrom_of_a_cell_of_the_bare_face": "1 Nb and 1 B", "area_angstrom2": 104.2, "film_principal_strains": [0.0359, -0.0467], "angle_as_laid_between_film_shortest_in_plane_bond_and_face_shortest_repeat_degrees": 14.6, "k_mesh": [3, 2, 1], "crystals": ["NbB is indexed in Cmcm, with a = 3.293 Å, b = 8.729 Å, c = 3.163 Å, as DFT relaxed it. It started from the Crystallography Open Database's entry 1511254, which PET-MAD relaxed first."], "structure_relaxed_by_PET_MAD": {"cell_angstrom": [[-6.586, 6.326, 0.0], [-9.879, -6.326, 0.0], [0.0, 0.0, 27.813]], "elements": ["Nb", "Nb", "Nb", "Nb", "Nb", "Nb", "Nb", "Nb", "Nb", "Nb", "B", "B", "B", "B", "B", "B", "B", "B", "B", "B", "B", "B", "B", "B", "B", "B", "B", "B", "B", "B", "Nb", "Nb", "Nb", "Nb", "Nb", "Nb", "Nb", "Nb", "Nb", "Nb", "Nb", "Nb", "Nb", "Nb", "Nb", "Nb", "Nb", "Nb", "Nb", "Nb", "B", "B", "B", "B", "B", "B", "B", "B", "B", "B", "B", "B", "B", "B", "B", "B", "B", "B", "B", "B", "Nb", "Nb", "Nb", "Nb", "Nb", "Nb", "Nb", "Nb", "Nb", "Nb", "Hf", "Hf", "Hf", "Hf", "Hf", "Hf", "Hf", "Hf", "Hf", "Hf", "Hf", "Hf", "Hf", "Hf", "Hf", "Hf", "Hf", "Hf", "Hf", "Hf", "Hf", "Hf", "Hf", "Hf", "Hf", "Hf", "Hf", "Hf", "Hf", "Hf", "Hf", "Hf", "Hf", "Hf", "Hf", "Hf", "Hf", "Hf", "Hf", "Hf", "Hf", "Hf", "Hf", "Hf", "Hf", "Hf", "Hf", "Hf"], "positions_angstrom": [[-6.586, -0.792, 5.5], [-9.879, -0.792, 5.5], [-9.879, -3.955, 5.5], [-3.293, 2.371, 5.5], [-6.586, 2.371, 5.5], [-9.879, 2.371, 5.5], [-6.586, -3.955, 5.5], [-13.172, -0.792, 5.5], [-6.586, 5.534, 5.5], [-3.293, -0.792, 5.5], [-8.233, -2.373, 6.255], [-11.526, -2.373, 6.255], [-1.647, 0.79, 6.255], [-4.94, 0.79, 6.255], [-8.233, 0.79, 6.255], [-11.526, 0.79, 6.255], [-14.819, 0.79, 6.255], [-4.94, 3.953, 6.255], [-8.233, 3.953, 6.255], [-4.94, -2.373, 6.255], [-8.232, -0.791, 7.205], [-11.526, -0.791, 7.205], [-11.526, -3.954, 7.205], [-4.939, 2.372, 7.205], [-8.232, 2.372, 7.205], [-11.526, 2.372, 7.205], [-8.232, -3.954, 7.205], [-14.818, -0.791, 7.205], [-1.646, -0.791, 7.205], [-4.939, -0.791, 7.205], [-6.586, -2.372, 7.985], [-9.879, -2.372, 7.985], [-9.879, -5.535, 7.985], [-3.293, 0.791, 7.985], [-6.586, 0.791, 7.985], [-9.879, 0.791, 7.985], [-13.172, 0.791, 7.985], [-13.172, -2.372, 7.985], [-6.586, 3.954, 7.985], [-9.879, 3.954, 7.985], [-8.237, -0.808, 9.826], [-11.521, -0.802, 9.835], [-11.529, -3.95, 9.826], [-4.937, 2.376, 9.817], [-8.234, 2.378, 9.802], [-11.523, 2.373, 9.81], [-8.229, -3.956, 9.823], [-14.814, -0.782, 9.839], [-1.646, -0.768, 9.829], [-4.938, -0.784, 9.821], [-6.597, -2.38, 10.594], [-9.874, -2.377, 10.616], [-9.884, -5.533, 10.612], [-3.289, 0.803, 10.622], [-6.594, 0.788, 10.566], [-9.88, 0.789, 10.574], [-13.155, 0.787, 10.601], [-13.157, -2.373, 10.621], [-6.602, 3.96, 10.577], [-9.866, 3.966, 10.575], [-6.603, -0.81, 11.592], [-9.878, -0.811, 11.604], [-9.88, -3.959, 11.534], [-3.298, 2.371, 11.609], [-6.603, 2.377, 11.571], [-9.87, 2.385, 11.569], [-6.577, -3.961, 11.588], [-13.153, -0.799, 11.622], [-6.6, 5.554, 11.609], [-3.283, -0.758, 11.609], [-8.238, -2.406, 12.436], [-11.514, -2.398, 12.434], [-1.64, 0.831, 12.45], [-4.981, 0.79, 12.356], [-8.233, 0.79, 12.342], [-11.5, 0.781, 12.368], [-14.8, 0.784, 12.37], [-4.961, 3.955, 12.334], [-8.235, 3.982, 12.366], [-4.931, -2.362, 12.34], [-29.226, 2.374, 14.407], [-26.135, -0.335, 14.45], [-26.258, 2.58, 14.304], [-23.077, -0.952, 14.359], [-23.247, 2.137, 14.398], [-22.9, 5.169, 14.425], [-19.989, -0.763, 14.415], [-20.283, 2.512, 14.478], [-29.722, -0.697, 14.427], [-18.013, 0.937, 15.318], [-27.576, -2.523, 15.254], [-25.381, -4.208, 14.791], [-28.306, 0.755, 16.994], [-26.035, -1.149, 17.382], [-25.36, 1.873, 17.182], [-23.893, -3.268, 17.258], [-23.104, -0.1, 17.31], [-22.35, 3.099, 17.227], [-21.04, -2.357, 17.041], [-20.233, 0.85, 17.208], [-29.381, -2.291, 17.316], [-24.699, 4.89, 17.049], [-26.864, -4.215, 17.537], [-31.484, -0.066, 17.124], [-28.706, 2.757, 19.799], [-26.51, 0.648, 19.799], [-25.687, 3.811, 19.799], [-24.315, -1.46, 19.799], [-23.492, 1.703, 19.799], [-22.669, 4.866, 19.799], [-21.296, -0.406, 19.799], [-20.473, 2.757, 19.799], [-29.529, -0.406, 19.799], [-18.278, 0.648, 19.799], [-27.334, -2.515, 19.799], [-25.138, -4.623, 19.799], [-28.248, 1.0, 22.313], [-26.053, -1.109, 22.313], [-25.23, 2.054, 22.313], [-23.858, -3.218, 22.313], [-23.034, -0.054, 22.313], [-22.211, 3.108, 22.313], [-20.839, -2.163, 22.313], [-20.016, 1.0, 22.313], [-29.072, -2.163, 22.313], [-24.407, 5.217, 22.313], [-26.876, -4.272, 22.313], [-31.267, -0.054, 22.313]]}, "structure_relaxed_by_DFT": {"cell_angstrom": [[-6.586, 6.326, 0.0], [-9.879, -6.326, 0.0], [0.0, 0.0, 27.813]], "elements": ["Nb", "Nb", "Nb", "Nb", "Nb", "Nb", "Nb", "Nb", "Nb", "Nb", "B", "B", "B", "B", "B", "B", "B", "B", "B", "B", "B", "B", "B", "B", "B", "B", "B", "B", "B", "B", "Nb", "Nb", "Nb", "Nb", "Nb", "Nb", "Nb", "Nb", "Nb", "Nb", "Nb", "Nb", "Nb", "Nb", "Nb", "Nb", "Nb", "Nb", "Nb", "Nb", "B", "B", "B", "B", "B", "B", "B", "B", "B", "B", "B", "B", "B", "B", "B", "B", "B", "B", "B", "B", "Nb", "Nb", "Nb", "Nb", "Nb", "Nb", "Nb", "Nb", "Nb", "Nb", "Hf", "Hf", "Hf", "Hf", "Hf", "Hf", "Hf", "Hf", "Hf", "Hf", "Hf", "Hf", "Hf", "Hf", "Hf", "Hf", "Hf", "Hf", "Hf", "Hf", "Hf", "Hf", "Hf", "Hf", "Hf", "Hf", "Hf", "Hf", "Hf", "Hf", "Hf", "Hf", "Hf", "Hf", "Hf", "Hf", "Hf", "Hf", "Hf", "Hf", "Hf", "Hf", "Hf", "Hf", "Hf", "Hf", "Hf", "Hf"], "positions_angstrom": [[-6.586, -0.792, 5.5], [-9.879, -0.792, 5.5], [-9.879, -3.955, 5.5], [-3.293, 2.371, 5.5], [-6.586, 2.371, 5.5], [-9.879, 2.371, 5.5], [-6.586, -3.955, 5.5], [-13.172, -0.792, 5.5], [-6.586, 5.534, 5.5], [-3.293, -0.792, 5.5], [-8.233, -2.373, 6.255], [-11.526, -2.373, 6.255], [-1.647, 0.79, 6.255], [-4.94, 0.79, 6.255], [-8.233, 0.79, 6.255], [-11.526, 0.79, 6.255], [-14.819, 0.79, 6.255], [-4.94, 3.953, 6.255], [-8.233, 3.953, 6.255], [-4.94, -2.373, 6.255], [-8.232, -0.791, 7.205], [-11.526, -0.791, 7.205], [-11.526, -3.954, 7.205], [-4.939, 2.372, 7.205], [-8.232, 2.372, 7.205], [-11.526, 2.372, 7.205], [-8.232, -3.954, 7.205], [-14.818, -0.791, 7.205], [-1.646, -0.791, 7.205], [-4.939, -0.791, 7.205], [-6.586, -2.372, 7.985], [-9.879, -2.372, 7.985], [-9.879, -5.535, 7.985], [-3.293, 0.791, 7.985], [-6.586, 0.791, 7.985], [-9.879, 0.791, 7.985], [-13.172, 0.791, 7.985], [-13.172, -2.372, 7.985], [-6.586, 3.954, 7.985], [-9.879, 3.954, 7.985], [-8.239, -0.808, 9.855], [-11.522, -0.803, 9.873], [-11.522, -3.95, 9.867], [-4.936, 2.372, 9.842], [-8.236, 2.374, 9.832], [-11.525, 2.369, 9.843], [-8.228, -3.958, 9.861], [-14.814, -0.783, 9.874], [-1.643, -0.772, 9.852], [-4.935, -0.786, 9.841], [-6.583, -2.381, 10.606], [-9.873, -2.38, 10.644], [-9.878, -5.534, 10.64], [-3.289, 0.799, 10.631], [-6.588, 0.788, 10.57], [-9.887, 0.786, 10.592], [-13.155, 0.787, 10.631], [-13.169, -2.376, 10.646], [-6.596, 3.958, 10.578], [-9.871, 3.962, 10.572], [-6.586, -0.802, 11.588], [-9.879, -0.808, 11.61], [-9.867, -3.96, 11.577], [-3.31, 2.368, 11.608], [-6.598, 2.367, 11.562], [-9.875, 2.377, 11.581], [-6.57, -3.959, 11.602], [-13.16, -0.806, 11.638], [-6.601, 5.546, 11.609], [-3.281, -0.77, 11.597], [-8.215, -2.39, 12.407], [-11.521, -2.418, 12.449], [-1.644, 0.834, 12.451], [-4.974, 0.786, 12.354], [-8.226, 0.79, 12.329], [-11.506, 0.784, 12.394], [-14.807, 0.78, 12.393], [-4.983, 3.938, 12.344], [-8.234, 3.964, 12.336], [-4.917, -2.356, 12.334], [-29.21, 2.422, 14.466], [-26.094, -0.365, 14.446], [-26.237, 2.554, 14.326], [-23.041, -0.918, 14.369], [-23.279, 2.147, 14.381], [-22.971, 5.146, 14.473], [-19.932, -0.822, 14.469], [-20.356, 2.512, 14.545], [-29.789, -0.68, 14.472], [-18.042, 0.974, 15.297], [-27.66, -2.466, 15.254], [-25.434, -4.09, 14.746], [-28.316, 0.743, 16.977], [-26.051, -1.152, 17.378], [-25.368, 1.915, 17.238], [-23.906, -3.275, 17.265], [-23.116, -0.101, 17.339], [-22.347, 3.115, 17.251], [-21.027, -2.334, 17.149], [-20.245, 0.853, 17.242], [-29.405, -2.274, 17.314], [-24.712, 4.905, 17.098], [-26.896, -4.222, 17.512], [-31.503, -0.03, 17.114], [-28.716, 2.75, 19.79], [-26.521, 0.642, 19.79], [-25.698, 3.805, 19.79], [-24.326, -1.467, 19.79], [-23.502, 1.696, 19.79], [-22.679, 4.859, 19.79], [-21.307, -0.412, 19.79], [-20.484, 2.75, 19.79], [-29.54, -0.412, 19.79], [-18.288, 0.642, 19.79], [-27.344, -2.521, 19.79], [-25.149, -4.63, 19.79], [-28.259, 0.993, 22.303], [-26.064, -1.115, 22.303], [-25.24, 2.048, 22.303], [-23.868, -3.224, 22.303], [-23.045, -0.061, 22.303], [-22.222, 3.102, 22.303], [-20.85, -2.17, 22.303], [-20.026, 0.993, 22.303], [-29.082, -2.17, 22.303], [-24.417, 5.211, 22.303], [-26.887, -4.278, 22.303], [-31.278, -0.061, 22.303]]}, "notes_on_the_results": {"warnings": ["The first layer's atoms have moved sideways against one another by 0.8 Å in rms, so that layer has turned or rearranged under the rest of the film, and the results are for that structure. In PET-MAD this placing takes 3.83 J/m² to part, against a median of 3.82 for all 16."]}, "run_times": ["search of a film's placings with PET-MAD (128 atoms): 127 s on 16 vCPUs (AMD EPYC).", "r²SCAN+rVV10 relaxation of a slab, 6 runs (48 to 128 atoms): 60 to 1,551 s each on 16 vCPUs (AMD EPYC, Intel Xeon)."]}